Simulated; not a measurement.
{"property": "formation energy and charge levels of a defect in a 2D semiconductor or insulator", "host": "monolayer PdS₂ (pentagonal)", "formula": "PdS2", "defect": "Bi on a site of S", "symbol": "Bi_S", "series": ["Atoms on a site of S, in monolayer PdS₂, with what is put in changing", "Monolayers with Bi on the site of an anion, with the host changing"], "method": "Plane-wave PAW DFT in our DFT code, on a free-standing monolayer that repeats only in its plane, with no symmetry and no vibrations. r²SCAN+rVV10 made 65 rough relaxations in a cell of 48 sites at one k-point, from different sites, remade bonds, random moves and net spins, and from the lowest neutral shapes among 120 relaxations in a learned potential. The search had no starts from the learned potential PET-MAD. In 3,051 other cases its starts gave a neutral form over 0.1 eV (4% of a typical gap) below the other first starts' in 1.0%, and such a form of another defect in 2.4%. That test covered only neutral states. r²SCAN+rVV10 relaxed the lowest few at each charge in the main cell of 72 sites at Γ, and HSE06, which has no dispersion here, relaxed the lowest few of those, and each charge's shape at the next. r²SCAN+rVV10 also tried HSE06's lowest. rev-vdW-DF2 relaxed only r²SCAN+rVV10's lowest, or failing that HSE06's. Each of these three functionals has its own lattice, which is held. Forces were brought under 0.025 eV/Å. The charges from −2 to +2 were tried. The screened hybrid is a single point on HSE06's structure. It is r²SCAN with a share of exact exchange that follows the sheet's calculated screening, from 7% at short range to 100% at long range. Spin–orbit coupling is only in the values that name it, which are single points with any moment along the normal. Each listed charge's lowest state in the main cell was tested by our DFT code's search for lower electronic states. A charged cell is corrected to a lone defect by our own form of the dielectric-slab correction (after Komsa and others, Phys. Rev. X 4, 031044), with r²SCAN+rVV10's static polarisabilities and the far atoms' potentials.", "lab_check_and_known_error": "This kind missed its lab check for levels, sites and ionisation energies, and passed it for the type of doping. The levels were measured by tunnelling in Mo and W dichalcogenides on substrates, while these sheets are free, and are themselves uncertain by 0.1 to 0.35 eV. With spin–orbit shifts added, HSE06's one-electron levels missed 21 measured depths by 0.30 eV on average (14% of the gap, against a mark of 10%), mostly by being shallower, and ordered 87% of clearly different pairs rightly. Its charge transition levels missed 12 by 0.29 eV (15%), the screened hybrid's by 0.27 (14%), and both ordered only 55% rightly. HSE06 had the measured type of doping in 24 of 26 cases, and the site, shape or spin in 10 of 14, some of them measured on thicker crystals, and two hosts' ionisation energies missed by 3% on average. Before doubtful measurements were set aside those were 25 of 29, 10 of 15 and, for three hosts, 6%. No formation energy was checked against a measurement. In r²SCAN+rVV10, and mostly in Mo and W dichalcogenides, a cell about twice as large moved formation energies and levels by 0.02 eV on average (under 1% of the mean energy or gap), though a shallow carrier's can move by 0.2. In that functional VASP repeated 49 formation energies to 0.02 eV on average (0.7% of their mean size), and 99 levels to under 0.01 eV (0.3% of the gap). In 59 cases from across this kind, a search with three times the starts found an HSE06 state that was over 0.1 eV lower (4% of a typical gap) at 10 of 195 charges, by up to 0.85 eV, though at none in a Mo or W dichalcogenide.", "definitions": "A defect counts as named while its guests stay near their sites and no other atom leaves its own by most of a bond. Other defects of the same atoms, such as swaps, weren't searched in full. Charge transition levels are thermodynamic, between the lowest shapes and spins found at each charge, and include the weakly screened energy of charging a sheet in vacuum. Of the band gaps, only the screened hybrid's and G₀W₀'s have that energy too, so a level just beyond another method's edge (a negative depth) can be inside a free sheet's gap. The screened hybrid's depths can be a few tenths of an eV too large, as its gap is mostly wider than G₀W₀'s and lacks spin–orbit coupling. A substrate or a dielectric would narrow the gap, and make donors and acceptors shallower. A carrier spreads over the cell if its mean weight on the outer half of the atoms is over 60% of that on all. A charge that is only such a carrier isn't counted, and a method that doesn't hold a charge has no value for its levels. A defect that is positive at mid-gap acts as a donor, and one that is negative as an acceptor, while a neutral one may still be a deep trap. There two charges are given where a level lies within 0.1 eV, and a neutral defect's spread carrier counts as given up. The screening length is 2π times the in-plane polarisability. One-electron levels are Kohn–Sham eigenvalues above that method's valence band, aligned by the far atoms with no charge correction. They're among the ten bands on either side of the last filled one, less those that spread over the cell. Without spin or spin–orbit coupling each holds two electrons. HSE06's solid reservoirs have r²SCAN+rVV10's cells, which are scaled to its own minimum unless they hold layers, chains or molecules. In a limit that is rich in one of the host's elements, the monolayer sets the other's, and no further compound is considered. A method in which the monolayer is unstable against its elements has no such limits. Heights count from the bent sheet, and nearest atoms are in Å from the defect's middle, with z along the normal. Moments are Hirshfeld's. A small v is a vacancy.", "notes": ["HSE06 suits metals poorly, so its formation energies that rest on metallic Pd are less sure, though the levels don't rest on that. In HSE06, r²SCAN+rVV10 and rev-vdW-DF2 that metal has a cohesion of about 3.0, 4.4 and 4.0 eV an atom.", "At the charge +2, r²SCAN+rVV10 didn't hold a further hole at the defect.", "At the charge -2, r²SCAN+rVV10 didn't hold a further electron at the defect.", "In the screened hybrid the charge +1 is stable over less than 0.15 eV, which is within the method's error."], "host_values": {"lattice_constants_Å": {"HSE06": [5.427, 5.524], "r²SCAN+rVV10": [5.407, 5.526], "rev-vdW-DF2": [5.435, 5.551]}, "bonds_in_HSE06_Å": {"S–S": [2.08], "Pd–S": [2.31, 2.32]}, "band_gap_eV": {"HSE06": 2.19, "screened hybrid": 2.76, "r²SCAN+rVV10": 1.44, "rev-vdW-DF2": 1.3, "r²SCAN+rVV10 with spin–orbit coupling": 1.41, "G₀W₀ from r²SCAN, on HSE06's structure": 2.49}, "valence_band_from_the_vacuum_eV": {"HSE06": -6.2, "screened hybrid": -6.53, "r²SCAN+rVV10": -5.75, "rev-vdW-DF2": -5.78, "r²SCAN+rVV10 with spin–orbit coupling": -5.75}, "static_screening_length_in_r²SCAN+rVV10_Å": 24.8, "formation_energy_eV_per_formula_unit": {"HSE06": -1.29, "r²SCAN+rVV10": -0.65, "rev-vdW-DF2": -0.58}}, "formation_energy_when_neutral_eV": {"from solid Bi (R-3m) and α-S": {"HSE06": 1.42, "r²SCAN+rVV10": 1.29, "rev-vdW-DF2": 1.18}, "on the two limits": "They are lower bounds, since a guest's own compounds with the host's elements may form first, which can raise them by several eV.", "S-rich, with Bi from solid Bi (R-3m)": {"HSE06": 1.42, "r²SCAN+rVV10": 1.29, "rev-vdW-DF2": 1.18}, "Pd-rich, with Bi from solid Bi (R-3m)": {"HSE06": 0.77, "r²SCAN+rVV10": 0.97, "rev-vdW-DF2": 0.89}}, "charge_with_the_Fermi_level_at_mid_gap": {"HSE06": "0 or -1", "screened hybrid": "0 or -1", "r²SCAN+rVV10": "0 or -1", "rev-vdW-DF2": "0 or -1"}, "charges_stable_within_the_gap": {"HSE06": [0, -1], "screened hybrid": [1, 0, -1]}, "charge_transition_levels": [{"transition": "(+1/0)", "from_the_vacuum_eV": {"HSE06": -6.41, "screened hybrid": -6.39, "r²SCAN+rVV10": -6.12, "rev-vdW-DF2": -6.11, "r²SCAN+rVV10 with spin–orbit coupling": -6.08}, "above_the_valence_band_eV": {"HSE06": -0.21, "screened hybrid": 0.14, "r²SCAN+rVV10": -0.36, "rev-vdW-DF2": -0.33, "r²SCAN+rVV10 with spin–orbit coupling": -0.34}, "below_the_conduction_band_eV": {"HSE06": 2.39, "screened hybrid": 2.62, "r²SCAN+rVV10": 1.8, "rev-vdW-DF2": 1.63, "r²SCAN+rVV10 with spin–orbit coupling": 1.75}}, {"transition": "(0/-1)", "from_the_vacuum_eV": {"HSE06": -5.09, "screened hybrid": -5.11, "r²SCAN+rVV10": -5.0, "rev-vdW-DF2": -5.09, "r²SCAN+rVV10 with spin–orbit coupling": -4.96}, "above_the_valence_band_eV": {"HSE06": 1.11, "screened hybrid": 1.42, "r²SCAN+rVV10": 0.75, "rev-vdW-DF2": 0.69, "r²SCAN+rVV10 with spin–orbit coupling": 0.78}, "below_the_conduction_band_eV": {"HSE06": 1.07, "screened hybrid": 1.34, "r²SCAN+rVV10": 0.68, "rev-vdW-DF2": 0.61, "r²SCAN+rVV10 with spin–orbit coupling": 0.63}}], "agreement_of_the_methods": "HSE06, r²SCAN+rVV10 and rev-vdW-DF2 agree on the sign of the formation energy from the elements, and span 0.24 eV, or 17% of the largest. HSE06, screened hybrid, r²SCAN+rVV10 and rev-vdW-DF2 agree on its charge at mid-gap, though a level lies close to there. From the vacuum, the 4 functionals' (+1/0) levels span 0.30 eV, or 14% of HSE06's gap. From the vacuum, the 4 functionals' (0/-1) levels span 0.11 eV, or 5% of HSE06's gap.", "states": [{"charge": 1, "method": "HSE06", "net_spin_μB": 0, "structure": "One Bi lies 0.69 Å outwards and 0.52 Å sideways from a site of S, with 1 S at 2.52 Å and 3 Pd at 2.63, 2.97 and 3.09 Å. The sheet bends by 0.2 Å across the cell.", "Bader_charges_e": ["Bi +0.84"], "one_electron_levels_in_the_gap_eV": {"HSE06": ["0.67: empty, 47% on S, 35% on Pd, 18% on Bi", "1.94: empty, 42% on S, 41% on Pd, 17% on Bi", "2.15: empty, 52% on S, 46% on Pd"], "r²SCAN+rVV10 with spin–orbit coupling": ["0.20 (×2): empty"]}, "charge_correction_eV": 0.76, "nearest_atoms": ["Bi 0.00 0.00 1.26", "Pd 2.56 0.46 -0.19", "S -0.62 1.21 -0.86", "Pd 0.04 -2.33 0.05", "Pd -2.74 0.55 -0.05", "S 2.01 2.64 0.45", "S -2.10 -1.63 -0.47", "S 2.18 -2.89 0.69", "S 3.21 -1.72 -0.68"], "next_states_found": [{"higher_by_eV": {"HSE06": 0.05}, "net_spin_μB": 0, "structure": "One Bi lies 0.49 Å outwards from a site of S, with 1 S at 2.45 Å and 2 Pd at 2.58 Å. The sheet bends by 0.5 Å across the cell."}, {"higher_by_eV": {"HSE06": 0.05}, "net_spin_μB": 2, "structure": "One Bi lies 0.68 Å outwards and 0.15 Å sideways from a site of S, with 1 S at 2.49 Å and 2 Pd at 2.67 and 2.71 Å."}]}, {"charge": 0, "method": "HSE06", "net_spin_μB": 1, "structure": "One Bi lies 0.58 Å outwards and 0.05 Å sideways from a site of S, with 1 S at 2.50 Å and 2 Pd at 2.61 and 2.63 Å. The sheet bends by 0.3 Å across the cell.", "largest_moments_μB": ["Bi 0.36", "Pd 0.09", "Pd 0.09", "S 0.07"], "Bader_charges_e": ["Bi +0.77"], "one_electron_levels_in_the_gap_eV": {"HSE06": ["0.09: up, filled, 57% on S, 29% on Pd, 14% on Bi", "0.07: down, filled, 68% on S, 28% on Pd", "0.77: down, empty, 40% on S, 33% on Pd, 27% on Bi"], "r²SCAN+rVV10 with spin–orbit coupling": ["0.10: filled", "0.27: empty"]}, "nearest_atoms": ["Bi 0.00 0.00 1.42", "S -1.10 1.24 -0.45", "Pd 2.33 0.70 0.42", "Pd -0.57 -2.32 0.36", "S 2.70 -1.50 -0.18", "S 1.60 -2.84 1.00", "S -2.62 -1.56 -0.41", "S 1.66 2.86 0.81", "Pd -3.25 0.61 0.13", "Pd -0.52 3.41 0.10"], "next_states_found": [{"higher_by_eV": {"HSE06": 0.08}, "net_spin_μB": 1, "structure": "One Bi lies 0.67 Å outwards and 0.18 Å sideways from a site of S, with 1 S at 2.53 Å and 3 Pd at 2.61, 2.76 and 3.42 Å."}]}, {"charge": -1, "method": "HSE06", "net_spin_μB": 0, "structure": "One Bi lies 0.65 Å outwards and 0.06 Å sideways from a site of S, with 1 S at 2.55 Å and 2 Pd at 2.63 and 2.66 Å. The sheet bends by 0.2 Å across the cell.", "Bader_charges_e": ["Bi +0.66"], "one_electron_levels_in_the_gap_eV": {"HSE06": ["0.11: filled, 65% on S, 32% on Pd", "0.33: filled, 56% on S, 31% on Pd, 12% on Bi", "0.52: filled, 43% on S, 33% on Pd, 24% on Bi"], "r²SCAN+rVV10 with spin–orbit coupling": ["0.05 (×2): filled", "0.17 (×2): filled", "0.40 (×2): filled"]}, "charge_correction_eV": 0.69, "nearest_atoms": ["Bi 0.00 0.00 1.42", "S -1.11 1.24 -0.51", "Pd -0.52 -2.30 0.25", "Pd 2.30 0.64 0.24", "S 2.72 -1.55 -0.30", "S 1.62 2.78 0.72", "S -2.58 -1.53 -0.46", "S 1.63 -2.85 0.91", "Pd -3.26 0.61 0.10", "Pd -0.54 3.39 0.05"]}], "run_times": ["r²SCAN+rVV10 single point in our DFT code (48 atoms): 17 s on 4 vCPUs (AMD EPYC).", "r²SCAN+rVV10 rough relaxations of the search, up to eight in turn, in our DFT code, 15 runs (48 atoms): 56 to 1,551 s each on 4 vCPUs (AMD EPYC 9755).", "relaxations with a learned potential, and not DFT (48 atoms): 7 s on one shared H100.", "r²SCAN+rVV10 single point in our DFT code, 5 runs (72 atoms): 18 to 111 s each on 16 vCPUs (AMD EPYC, AMD EPYC 9755).", "r²SCAN+rVV10 relaxation in our DFT code, 8 runs (72 atoms): 93 to 247 s each on 16 vCPUs (AMD EPYC 9755).", "HSE06 single point in our DFT code (72 atoms): 10 s on one H200.", "HSE06 relaxation in our DFT code, 7 runs (72 atoms): 11 to 27 s each on one H100.", "HSE06 search for a lower electronic state in our DFT code, 4 runs (72 atoms): 22 to 40 s each on one H100.", "r²SCAN+rVV10 search for a lower electronic state in our DFT code, 4 runs (72 atoms): 225 to 368 s each on 16 vCPUs (AMD EPYC 9755, Intel Xeon Platinum 8488C).", "screened hybrid single point in our DFT code (72 atoms): 20 s on one H100.", "screened hybrid single point with a search for a lower electronic state in our DFT code, 3 runs (72 atoms): 29 to 53 s each on one H100.", "rev-vdW-DF2 single point in our DFT code (72 atoms): 16 s on 16 vCPUs (AMD EPYC).", "rev-vdW-DF2 relaxation with a search for a lower electronic state in our DFT code, 3 runs (72 atoms): 62 to 183 s each on 16 vCPUs (AMD EPYC 9755).", "r²SCAN+rVV10 spin–orbit single point in our DFT code (72 atoms): 13 s on one H100.", "r²SCAN+rVV10 spin–orbit single point with a search for a lower electronic state in our DFT code, 3 runs (72 atoms): 13 to 21 s each on one H100."]}